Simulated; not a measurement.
{"formula": "Ba(OH)2", "space_group": "P2_1/c", "property": "refractive index and optical absorption", "method": {"name": "r²SCAN by independent particles, moved to HSE06's gap, without excitons, local fields, phonons or spin–orbit coupling", "program": "dft", "known_error": "In our tests on 54 crystals with direct gaps over 1.2 eV, it missed the refractive index measured below the gap by 3% on average, while Abbe numbers were about a quarter too high, and absorption near the edge was often only half the measured."}, "notes": ["The onsets share the error of HSE06's gap. In our tests on 19 crystals other than halides to which it gave over 6 eV, HSE06 missed the measured gap, mostly an edge of absorption, by 0.65 eV on average, and was usually too narrow.", "The remaining notes are on the crystal's structure and ground state.", "The gap in r²SCAN is typically 20 to 30% too narrow, by our tests."], "values": {"refractive_index_at_long_wavelengths": 1.7, "electronic_permittivity": 2.9, "refractive_index_at_589_nm": 1.72, "birefringence_at_long_wavelengths": 0.009, "birefringence_at_589_nm": 0.01, "abbe_number": 55, "onset_of_direct_absorption_at_1_per_μm_eV": 6.46, "onset_above_band_gap_eV": 0.12, "onset_of_direct_absorption_at_10_per_μm_eV": 7.28, "direct_absorption_at_589_nm_per_μm": 0, "efficiency_of_an_ideal_solar_cell_0.5_μm_thick_by_direct_absorption_percent": 0.0}, "structure": {"cell": {"a": 6.774, "b": 7.875, "c": 11.023, "beta": 122.29}, "sites": [["Ba", "4e", 0.0362, 0.0508, 0.3186], ["Ba", "4e", 0.3551, 0.643, 0.6041], ["O", "4e", 0.1131, 0.1567, 0.105], ["O", "4e", 0.2654, 0.1378, 0.9148], ["O", "4e", 0.2963, 0.5078, 0.1199], ["O", "4e", 0.3101, 0.7017, 0.8394], ["H", "4e", 0.1825, 0.231, 0.6213], ["H", "4e", 0.1979, 0.1485, 0.9741], ["H", "4e", 0.4275, 0.0364, 0.6169], ["H", "4e", 0.457, 0.7408, 0.403]], "relaxed_in": "r²SCAN", "starting_structure": "a measured one, of the deuterated compound, from the Crystallography Open Database"}, "ground_state": {"method": "r²SCAN", "program": "dft", "energy_above_hull_meV_per_atom": 0, "magnetic_order": "none"}, "notes_on_the_results": {"notes": ["Every transition is moved up by 1.02 eV, which makes the least direct gap 6.33 eV, as in HSE06. That is also its band gap.", "The transition across r²SCAN's least direct gap, at Γ, is allowed: its Kane energy 2|p|²/m is 1.38 eV, as a mean over polarisations.", "Some polarisation reaches 1 per μm at 6.36 eV, and at 6.57 eV all of them do, a spread of 0.21 eV. The first polarisation lies along c and the last at 20° from a, 77° apart.", "Up to 13 eV, the mean ε₂, smoothed, has a peak of 3.8 at 8.8 eV."]}, "run_times": {"this_property": ["HSE06 single point with band energies (40 atoms, 12 k-points, bands at 6 k-points): 37 s on 16 vCPUs (AMD EPYC).", "r²SCAN single point with independent-particle optics, 2 runs (40 atoms, 36 k-points): 20 s (1 k-point for the optics, 112 empty bands) and 6.3 min (151 empty bands) on 16 vCPUs (AMD EPYC).", "Together these used 1.9 vCPU-hours."]}}